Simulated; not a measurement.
{"formula": "Ni2RhIr2", "space_group": "C2/m", "property": "orbital make-up of the electronic states", "method": {"name": "r²SCAN, with Löwdin's projections of the states", "program": "our DFT code", "known_error": "In our tests on 61 crystals, our DFT code and VASP agreed within 0.05 eV on a centre and 1 point on a share nine times in ten, but another choice of orbitals often changes a share by 10 to 60% of itself, and typically moves a centre by 0.1 eV, or by 0.3 for an early metal's d and 0.7 for a metal's p."}, "notes": ["Our DFT code projects the states on free atoms' orbitals, made orthogonal by Löwdin's method, and our own script averages over energy, so counts and shares are approximate.", "A shell's centre is the mean energy of the middle 80% of its filled states, over all its element's atoms, and its marks are the means around their 10% and 90% points. Its count includes its share of the bonds, so a formally empty shell has one too.", "Energies are from the Fermi level, and states are counted down to −12 eV. A shell may have gaps between its marks, so its centre is a mean and needn't be a level. Weight in a distant band can pull a mark far out, and the centre too.", "Densities of states are of both spins, and are converged to about 5%, except beside narrow peaks and in dips. Those at the Fermi level are averaged over about 0.1 eV, so beside a steep edge they take in its tail.", "The rest of the states lies in shells that aren't named, such as most elements' outer s, or in no orbital, as between the atoms. Most metals' empty p shells aren't projected on, so their neighbours' counts and shares take in part of that weight.", "These states are calculated without spin–orbit coupling, which would split Ir 5d."], "caution": "The crystal's structure or ground state is in some doubt; see the notes after the results.", "structure": {"cell": {"a": 8.212, "b": 3.696, "c": 5.824, "beta": 134.04}, "sites": [["Ni", "4i", 0.3996, 0, 0.2017], ["Rh", "2a", 0, 0, 0], ["Ir", "4i", 0.1968, 0, 0.6004]], "relaxed_in": "r²SCAN", "starting_structure": "a calculated one from the Alexandria database"}, "values": {"filled_shells": {"Ni 3d": {"electrons_per_atom": 8.8, "centre_eV": -1.96, "lower_mark_eV": -4.2, "upper_mark_eV": -0.5}, "Rh 4d": {"electrons_per_atom": 8.2, "centre_eV": -3.33, "lower_mark_eV": -6.0, "upper_mark_eV": -0.7}, "Ir 5d": {"electrons_per_atom": 7.9, "centre_eV": -3.83, "lower_mark_eV": -6.2, "upper_mark_eV": -0.8}}, "states_at_the_fermi_level_per_eV_per_atom": 1.09, "mean_states_per_eV_per_atom_in_ranges_from_the_fermi_level": {"−1.5 to 0 eV": 1.55, "−0.3 to 0 eV": 1.32, "0 to 0.3 eV": 1.11, "0 to 1.5 eV": 0.87}, "shares_at_the_fermi_level_percent": {"Ni 3d": 44, "Ir 5d": 32, "Rh 4d": 18, "the rest": 6}, "states_at_the_fermi_level_per_eV_per_atom_of_its_element": {"Ni 3d": 1.19, "Rh 4d": 0.98, "Ir 5d": 0.88}}, "ground_state": {"method": "r²SCAN", "program": "our DFT code", "energy_above_hull_meV_per_atom": 32, "magnetic_order": "antiferromagnetic", "kind_of_order_is_decided_in_this_method": false}, "notes_on_the_results": {"notes": ["Within 1.5 eV of the Fermi level the density of states, per eV and atom and averaged over about 0.1 eV, is highest (1.92) at −1.35 eV. Within 1.5 eV of the Fermi level it is lowest (0.33) at the upper end of that range.", "The remaining notes are on the crystal's structure and ground state.", "The magnetic order is undecided, since the lowest states are too close to rank with confidence. DFT often gives a metal weak moments that the real one lacks, so this one's may not be real.", "The moments vanish in a run with spin–orbit coupling, so the magnetic order that is given may exist only without it."]}, "run_times": {"this_property": ["Our DFT code, r²SCAN single point with density of states (10 atoms, 605 k-points, 2,888-point k-mesh for the density of states, spin-polarised): 2.9 min on 16 vCPUs (AMD EPYC)."]}}